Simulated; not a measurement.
{"formula": "Ca2IrInN", "space_group": "P4/mmm", "property": "electric field gradients and quadrupole couplings", "method": {"name": "r²SCAN", "program": "dft", "known_error": "These runs use's own PAW data, which differ from the ground state's."}, "notes": ["The gradients are for atoms at rest. Vzz is the tensor's principal value of largest size. A coupling is the size of eQVzz/h, for the isotope's tabulated quadrupole moment Q (Stone, IAEA, INDC(NDS)-0833, 2021).", "Spin–orbit coupling is left out, which can move the gradients at and beside Ir and In. In our tests it moved some heavy elements' by next to nothing, and Bi's in Bi₂Se₃ by over half."], "caution": "Some of these results are doubtful; see the notes after them.", "values": {"sites": {"Ca": {"Vzz_1e21_V_per_m2": 3.12, "asymmetry": 0.81, "isotope": "43Ca", "quadrupole_coupling_size_MHz": 3.08, "highest_NQR_line_MHz": 0.612}, "Ir": {"Vzz_1e21_V_per_m2": -38.9, "asymmetry": 0.0, "Vzz_axis": "along c (towards a neighbouring N)", "isotope": "191Ir", "quadrupole_coupling_size_MHz": 768, "highest_NQR_line_MHz": 384}, "In": {"Vzz_1e21_V_per_m2": -7.79, "asymmetry": 0.0, "isotope": "115In", "quadrupole_coupling_size_MHz": 145, "highest_NQR_line_MHz": 24.2}, "N": {"Vzz_1e21_V_per_m2": -3.26, "asymmetry": 0.0, "isotope": "14N", "quadrupole_coupling_size_MHz": 1.61, "highest_NQR_line_MHz": 1.21}}}, "structure": {"cell": {"a": 5.121, "c": 3.8}, "sites": [["Ca", "2e", 0, 0.5, 0.5], ["Ir", "1a", 0, 0, 0], ["In", "1c", 0.5, 0.5, 0], ["N", "1b", 0, 0, 0.5]], "relaxed_in": "r²SCAN", "starting_structure": "a calculated one from the Alexandria database"}, "ground_state": {"method": "r²SCAN", "program": "dft", "energy_above_hull_meV_per_atom": 83, "magnetic_order": "none"}, "notes_on_the_results": {"notes": ["By Löwdin's projections in the DFT code, Ir's d orbitals hold 7.72 electrons, and dxy + dx²−y² − (dxz + dyz)/2 − dz² is +0.87, with z along the axis of Vzz. These counts move charge from anions to cations, so they compare only between sites with like neighbours, and to about 0.03 electron. A positive imbalance makes Vzz more positive, but uneven p orbitals, which aren't counted, often outweigh it.", "The gradient at Ir is less sure than the known error says.", "At Ca, In and N, a coarser mesh of k-points may change the gradient by up to a quarter, or by 0.04 × 10²¹ V/m² where it is small.", "Where the asymmetry is near 1, Vzz's sign and axis say little."]}, "run_times": {"this_property": ["r²SCAN single point with electric field gradients (5 atoms, 3,840 k-points): 69 s on 4 vCPUs (Intel Xeon).", "r²SCAN single point with electric field gradients on a coarser k-mesh as a check (5 atoms, 1,782 k-points): 8 s on 4 vCPUs (AMD EPYC).", "r²SCAN single point (5 atoms, 882 k-points): 13 s on 4 vCPUs (AMD EPYC).", "Together these used 6.0 vCPU-minutes."]}}